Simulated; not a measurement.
{"formula": "K2PdI4", "space_group": "I4/mmm", "property": "orbital make-up of the electronic states", "method": {"name": "r²SCAN+rVV10, with Löwdin's projections of the states", "program": "our DFT code", "known_error": "In our tests on 61 crystals, our DFT code and VASP agreed within 0.05 eV on a centre and 1 point on a share nine times in ten, but another choice of orbitals often changes a share by 10 to 60% of itself, and typically moves a centre by 0.1 eV, or by 0.3 for an early metal's d and 0.7 for a metal's p."}, "notes": ["Our DFT code projects the states on free atoms' orbitals, made orthogonal by Löwdin's method, and our own script averages over energy, so counts and shares are approximate.", "A shell's centre is the mean energy of the middle 80% of its filled states, over all its element's atoms, and its marks are the means around their 10% and 90% points. Its count includes its share of the bonds, so a formally empty shell has one too.", "Energies are from the valence-band top, and states are counted down to −12 eV, or −17 for K 3p and I 5p. A shell may have gaps between its marks, so its centre is a mean and needn't be a level. Weight in a distant band can pull a mark far out, and the centre too.", "The shares of the highest filled and the lowest empty state are means over any states that are degenerate with them. Those within 0.3 eV can differ, since a flatter band nearby can outweigh that state.", "The rest of the states lies in shells that aren't named, such as most elements' outer s, or in no orbital, as between the atoms. Most metals' empty p shells aren't projected on, so their neighbours' counts and shares take in part of that weight.", "These states are calculated without spin–orbit coupling, which would split I 5p."], "caution": "The crystal's structure or ground state is in some doubt; see the notes after the results.", "values": {"filled_shells": {"K 3p": {"electrons_per_atom": 6.0, "centre_eV": -13.13, "lower_mark_eV": -13.2, "upper_mark_eV": -13.0}, "Pd 4d": {"electrons_per_atom": 9.2, "centre_eV": -1.81, "lower_mark_eV": -3.7, "upper_mark_eV": -0.5}, "I 5p": {"electrons_per_atom": 5.4, "centre_eV": -1.75, "lower_mark_eV": -3.5, "upper_mark_eV": -0.5}}, "shares_within_0.3_eV_of_the_valence_band_top_percent": {"I 5p": 76, "Pd 4d": 23, "the rest": 1}, "shares_within_0.3_eV_of_the_conduction_band_bottom_percent": {"I 5p": 56, "Pd 4d": 37, "the rest": 7}, "shares_of_the_highest_filled_state_percent": {"I 5p": 100}, "shares_of_the_lowest_empty_state_percent": {"I 5p": 54, "Pd 4d": 39, "the rest": 7}}, "structure": {"cell": {"a": 7.931, "c": 9.017}, "sites": [["K", "4d", 0, 0.5, 0.25], ["Pd", "2a", 0, 0, 0], ["I", "8h", 0.2352, 0.2352, 0]], "relaxed_in": "r²SCAN+rVV10", "starting_structure": "a calculated one from the Alexandria database"}, "ground_state": {"method": "r²SCAN+rVV10", "program": "our DFT code", "energy_above_hull_meV_per_atom": 37, "magnetic_order": "none"}, "notes_on_the_results": {"notes": ["The highest energy at which K 3p holds most of the states is −13.07 eV, and the next band begins 0.55 eV above that.", "The remaining notes are on the crystal's structure and ground state.", "In our tests on compounds of Rh, Ir, Pd, Pt or Au with oxygen or a halogen, so narrow a gap in r²SCAN+rVV10 was typically 45 to 65% narrower than HSE06's, which may itself be too wide."]}, "run_times": {"this_property": ["Our DFT code, r²SCAN+rVV10 single point with density of states (7 atoms, 5×5×5 k-mesh, 10×10×10 k-mesh for the density of states): 23 s on 16 vCPUs (Intel Xeon)."]}}